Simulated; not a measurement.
{"formula": "Rb2Cd(SeO3)2", "space_group": "R-3m", "property": "point defect", "of": {"defect": "interstitial H"}, "method": {"name": "HSE06 supercell at one k-point, with the atoms held where r²SCAN left them after a search in PBEsol, and corrected for its size", "program": "VASP 6.6.1, with our DFT code for the band gap and the permittivities, and pydefect 0.10.1 for the correction"}, "notes": ["Charges from +1 to −1 were calculated, in a supercell of 66 atoms whose images lie 11.0 Å apart. There, at one mean-value k-point, away from Γ, VASP relaxed ten defect structures with PBEsol, and then, with r²SCAN, the best at each charge that the defect held. A relaxation stops, often at its first step in the second functional, once it is predicted to gain under 4 meV more in the first or 8 meV in the second, and that gain is counted. One that runs out of steps may have up to 50 meV left. The size correction (after Kumagai and Oba) uses a static permittivity of 5.0 to 9.0 by axis.", "Only its likeliest places were calculated, so a lower one may have been missed. Only the nearest neighbours are listed, so longer bonds may be left out.", "The remaining notes are on the crystal's structure and ground state.", "The gap in r²SCAN is typically 20 to 30% too narrow, by our tests."], "caution": "Some of these results are doubtful; see the notes after them.", "values": {"host_band_gap_eV": 5.45, "stable_charges": [1, -1], "transition_levels": [{"charges": "+1/-1", "above_valence_band_eV": 3.47, "below_conduction_band_eV": 1.98}]}, "structure": {"cell": {"a": 5.756, "c": 19.718}, "sites": [["Rb", "6c", 0, 0, 0.1968], ["Cd", "3a", 0, 0, 0], ["Se", "6c", 0, 0, 0.3732], ["O", "18h", 0.1546, 0.8454, 0.5903]], "relaxed_in": "r²SCAN", "starting_structure": "a measured one from the Crystallography Open Database"}, "ground_state": {"method": "r²SCAN", "program": "our DFT code", "energy_above_hull_meV_per_atom": 0, "magnetic_order": "none"}, "notes_on_the_results": {"notes": ["VASP then ran HSE06 on four of the defect's structures and on the perfect cell, with the atoms held. Those are the states that were stable in r²SCAN or might become so, and the hybrid hasn't tested any other charge. The valence-band top is the perfect cell's highest level, moved by r²SCAN's step from its k-point to the true top, and the gap of 5.4 eV is HSE06's by our DFT code.", "As the Fermi level rises through the gap, the defect's charge goes from +1 to −1. (+1/−1) lies 3.47 eV above the valence-band top and 1.98 eV below the conduction-band bottom. It takes more than one electron at once (negative U), and there the charge 0 lies 0.19 eV higher.", "Counting from the valence-band top, the study from r²SCAN's energies, in the same gap, has (+1/−1) at 3.38 eV.", "At a charge of +1, it has 1 O at 1.06 Å, and one O atom has moved 0.9 Å towards it. At a charge of −1, it has 1 O at 0.97 Å, and one Se atom has moved 0.8 Å away from it.", "In r²SCAN the lowest state at a charge of −1 came from the proton's own structure, and lies 0.79 eV below the best from the other starting structures. From +1 to that state the H stays bonded to O, and one Se–O bond lengthens from 1.78 to 3.03 Å.", "HSE06 often makes so wide a gap too narrow, by a few tenths of an eV or, in the widest, by over 2 eV, so levels may lie further from one edge or both than is given, and one just inside the true gap may be missed."], "on_the_method": {"known_error": "This sort of defect wasn't checked systematically, but donors' levels deeper than 0.1 eV were 0.3 eV from measured ones on average, and anion vacancies' 0.5 eV."}}, "run_times": {"this_property": ["Our DFT code, r²SCAN single point (11 atoms, 4×4×4 k-mesh): 9 s on 4 vCPUs (Intel Xeon).", "Our DFT code, HSE06 single point with band energies (11 atoms, 36 k-points, bands at 3 k-points): 24 s on 16 vCPUs (Intel Xeon).", "Our DFT code, r²SCAN single point with band energies (11 atoms, 108 k-points, bands at 4 k-points): 11 s on 4 vCPUs (Intel Xeon).", "Our DFT code, r²SCAN DFPT Γ-point phonons, permittivity and Born charges with their ground state (11 atoms, 4×4×4 k-mesh, further k-points of its own for the field's response): 36 s on 16 vCPUs (Intel Xeon).", "pydefect, finite-size charge corrections, 14 runs: 2 to 3 s each on 4 vCPUs, summing to 34 s.", "Its runs, timed or not, include those on the perfect crystal, and the semilocal search for the defect's structures."]}}